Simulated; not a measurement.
{"film": "borophosphosilicate glass with three B and two P to 14 Si", "gas": "Kr", "method": "Plane-wave PAW DFT in VASP 6.6.1, at Γ, in fixed periodic cells with one neutral molecule or atom of the gas. The learned potential PET-MAD-S 1.6, with D3, proposed the sites and paths, and chose the optimiser's steps. Any structure here was then relaxed on r²SCAN+rVV10's own forces, with a cutoff of 400 eV and VASP's standard PAW datasets for most non-metals. Those settings also gave the vibrations, and leave multiple bonds such as N₂'s about 1% too long. Energies are single points at those structures, with more accurate datasets and a cutoff of 600 eV, in r²SCAN+rVV10, rev-vdW-DF2, PBE0-D3(BJ) and r²SCAN. The last lacks long-range dispersion, and any of them may prefer another site or path than the first's. Spin is assumed to be absent. Energies have no zero-point or thermal term, unless they say so.", "cells": "The film is modelled by 5 periodic cells, with no surface, which were chosen from 12 for a low energy and a wide gap. Each was built from chosen groups, with no dangling bond, by Wooten, Winer and Weaire's bond switching on our own rough springs, at a chosen 2.18 g/cm³, so its chemistry is assumed, and a deposited film has more defects. The learned potential PET-MAD-S 1.6 then relaxed each, with or without a brief anneal, and kept whichever of 40 or more local disturbances lowered it, and r²SCAN+rVV10 relaxed it to zero stress. This case tried 5 of them, with their atoms relaxed again in VASP.", "check_against_measurements": "This case has no verdict of its own. r²SCAN+rVV10's medians, with zero-point energy, were compared with measurements by marks that were set beforehand. Plain, melt-quenched amorphous SiO₂ passes, against silica glass. For He, Ne, H₂, O₂, Ar and N₂ the barriers to diffusion are off by 0.11 eV (14%) on average, and the permeabilities, at 200 to 1,000 °C, by a factor of 5. With Kr too, the permeabilities' activation energies are off by 0.16 eV (19%). Ar's barriers are too high, and O₂'s and N₂'s too low. SiO₂ of ordinary density that was built by bond switching is too open: its permeabilities are about 30 times too high, and their activation energies just miss their mark of 25%. A looser set of four barriers to diffusion, whose real films may differ from these cells, is off by 44%, and misses its mark of 35%. He's in amorphous ZrSiO₄ is within 1%, and water's is too low by under 10% in SiO₂ and by about a quarter in porous SiCOH, but H₂'s in hydrogenated carbon is six times too high. Against membranes that probably have pores or defects, with no mark, the activation energies of He and H₂ in SiC:H are six to eight times too high, and in the most methylated SiCOH, He's is about 20% too high and CO₂'s a third of the measured one. So a deposited film may pass a gas far more easily than these cells do.", "known_errors": "These are of the barrier to permeation in r²SCAN+rVV10, with percentages of the values' mean size. A case's cells scatter by 0.42 eV (37%) on average, as a standard deviation, so a median of five is itself rough. In cells of 22 films, nearly all of light elements, eight k-points or single points in a second code (our DFT code) each moved it by under 0.01 eV (under 1%) on average. Relaxing at the final settings moved it by 0.02 eV (1%), mostly through one cell that fell by a fifth. In the learned potential, eight copies of the cell with one molecule lowered it by 0.04 eV (3%) on average, and by up to 0.12 eV, in the 20 that converged. A harder search from another seed gave the same value, to 0.03 eV, in 24 of 28 cells, a lower one in two, a higher one in one, and no path in one. ", "film_alone": {"atoms_in_a_cell": {"Si": 28, "B": 6, "P": 4, "O": 75}, "density_g_per_cm3": 2.26, "median_gap_at_Γ_eV": {"r²SCAN+rVV10": 5.76, "rev-vdW-DF2": 5.02, "PBE0-D3(BJ)": 7.77, "r²SCAN": 5.89}}, "definitions": "A cell's path is the lowest that was found on which the gas can go on without end, in any one direction, through the periodic film. A window is a narrow place between two voids, and a top is a maximum of the energy along a path. The barrier to permeation is the highest top's energy minus the free gas's, and is negative where the whole path lies below that. The barrier to diffusion is that top's energy minus the cell's lowest site's, for a gas that has come to equilibrium among the sites. The gas has to stay whole, with no new covalent bond, though it may bind to a metal's ion, and H₂O, NH₃, HF and H₂ to any cation. Nothing here includes pinholes, cracks, grain boundaries, pores wider than a cell or transport after a reaction, any of which can carry far more in a real film. The potential searched the windows, dropping any hop in which the gas reacts, and it alone shows that a path joins up. DFT converged those of its tops that could be the highest, and their rivals, and then relaxed to both sides of the highest. A ring is a loop of the film's bonds at that top. The gas is followed in straight lines from the top to the minima on both sides, and may cross the smallest ring well before or after the top, which counts only if that ring is still whole. A larger ring is also named if one was found around the gas at the top. A top's lowest vibration is taken for the one along the path, and is left out. The gas's vibrations are harmonic, with the film held. One whose force constant is negative or under 0.05 eV/Å² is listed as soft, and is raised to that wherever it's used. The film's strain energy is that of its atoms as they stand, with the gas taken away, minus the relaxed film's. Two of the film's atoms count as bonded up to 0.33 Å beyond their covalent radii's sum, but not a metal to a metal, Si or Ge, nor two cations that only share an edge. A bond is listed as broken or made only if their distance also changes by more than 0.5 Å.", "cells_with_a_value": 5, "doubts": ["Some of these results are doubtful; see the notes after them."], "median_barrier_to_permeation_eV": {"r²SCAN+rVV10": 1.53, "rev-vdW-DF2": 1.59, "PBE0-D3(BJ)": 1.63, "r²SCAN": 1.83}, "methods_with_dispersion_agree_on_that": {"on_the_sign": true, "spread_eV": 0.1, "as_a_percent_of_r²SCAN+rVV10's": 7}, "median_barrier_to_diffusion_eV": {"r²SCAN+rVV10": 1.69, "rev-vdW-DF2": 1.71, "PBE0-D3(BJ)": 1.75, "r²SCAN": 1.71}, "r²SCAN+rVV10's_medians_with_the_gas's_zero-point_energy_eV": {"permeation": 1.55, "diffusion": 1.69}, "rough_permeability": {"about": "By transition-state theory at each cell's highest top alone: (kT/h) × (q_top/q_gas) × exp(−E/kT) × L²/(3V) ÷ RT. E is the barrier to permeation with no zero-point energy, L the path's repeat and V the cell's volume. q_top is the partition function of the gas's vibrations there, less the lowest, and q_gas the free ideal gas's in a unit volume, both from the bottoms of their wells. Every method takes r²SCAN+rVV10's vibrations. For a dilute gas, the flux through a film is this times the difference in pressure, divided by the thickness. It leaves out other paths and tops, tunnelling, the film's own motion and any change in the film on heating. It's therefore uncertain by a power of ten at best, and by many where the barrier is high, the film is cold or the cells differ.", "median_log10_of_mol_per_m_s_Pa": {"25 °C": {"r²SCAN+rVV10": -40.4, "rev-vdW-DF2": -41.4, "PBE0-D3(BJ)": -42.0, "r²SCAN": -45.6}, "200 °C": {"r²SCAN+rVV10": -30.7, "rev-vdW-DF2": -31.4, "PBE0-D3(BJ)": -31.8, "r²SCAN": -34.0}, "400 °C": {"r²SCAN+rVV10": -25.8, "rev-vdW-DF2": -26.3, "PBE0-D3(BJ)": -26.5, "r²SCAN": -28.1}, "900 °C": {"r²SCAN+rVV10": -20.8, "rev-vdW-DF2": -21.1, "PBE0-D3(BJ)": -21.2, "r²SCAN": -22.1}}, "r²SCAN+rVV10's_in_each_cell": {"25 °C": [-40.4, -53.9, -51.7, -33.1, -31.6], "200 °C": [-30.7, -39.3, -37.9, -26.1, -25.0], "400 °C": [-25.8, -31.9, -30.9, -22.5, -21.7], "900 °C": [-20.8, -24.3, -23.7, -18.9, -18.3]}}, "by_cell": {"cell 1": {"search": "The potential tried 74 windows and relaxed 18 hops among 23 sites, in 14,422 force calls. The path repeats after 16.4 Å. DFT was run at 1 of its 7 tops, and at 1 of rival paths.", "highest_top": {"energy_above_the_free_gas_eV": {"r²SCAN+rVV10": 1.53, "rev-vdW-DF2": 1.59, "PBE0-D3(BJ)": 1.63, "r²SCAN": 1.83}, "r²SCAN+rVV10": {"it_is": "a converged saddle", "zero-point_energy_above_the_free_gas's_eV": 0.02, "gas's_wavenumbers_per_cm": [150, 190], "nearest_contacts_Å": "Kr···O 2.66, Kr···O 2.77, Kr···B 2.83, Kr···O 2.89, Kr···O 2.91, Kr···O 2.95", "gas's_Bader_charge": 0.02, "from_its_centre_to_the_untouched_film's_nearest_atom_Å": 2.05, "film's_largest_move_Å": "O 0.62", "film's_strain_energy_eV": 0.64, "film's_bonds_changed": "none", "film's_atoms_within_4_Å_of_that_centre": "O 2.02 -1.21 1.24; O -0.45 2.27 -1.53; B -2.82 -0.22 0.10; O -2.49 -0.33 1.42; O 2.26 -1.39 -1.19; O -0.39 -1.73 2.36; O -2.73 0.96 -0.58; Si -1.81 2.30 -0.65; O 1.31 0.62 -2.66; O -1.44 2.75 0.88; Si 1.64 -0.94 -2.63; Si 1.18 -2.04 2.37; P 3.08 -1.33 0.12; O 0.29 -1.77 -2.88; Si -1.99 -1.55 2.36; Si 0.51 2.01 -2.81; O -3.25 -1.33 -0.57; O -1.20 1.45 3.08; O 3.74 0.10 0.11; P -1.81 2.57 2.39"}}, "barrier_to_diffusion_eV": {"r²SCAN+rVV10": 1.69, "rev-vdW-DF2": 1.71, "PBE0-D3(BJ)": 1.75, "r²SCAN": 1.71}, "the_step_across_that_top_in_r²SCAN+rVV10": {"gas's_move_Å": 5.0, "film's_largest_move_Å": 0.6, "smallest_ring_found_that_the_gas_passes_through": "Si₅BPO₇", "top_above_the_minima_on_its_two_sides,_at_the_relaxations'_settings_eV": [1.65, 0.76]}}, "cell 2": {"search": "The potential tried 74 windows and relaxed 34 hops among 20 sites, in 25,632 force calls. The path repeats after 11.7 Å. DFT was run at 2 of its 4 tops, and at 11 of rival paths.", "highest_top": {"energy_above_the_free_gas_eV": {"r²SCAN+rVV10": 2.32, "rev-vdW-DF2": 2.34, "PBE0-D3(BJ)": 2.43, "r²SCAN": 2.63}, "r²SCAN+rVV10": {"it_is": "a converged saddle", "zero-point_energy_above_the_free_gas's_eV": 0.02, "gas's_wavenumbers_per_cm": [90, 200], "nearest_contacts_Å": "Kr···B 2.58, Kr···O 2.66, Kr···O 2.82, Kr···O 2.89, Kr···O 2.99, Kr···O 3.02", "gas's_Bader_charge": 0.03, "from_its_centre_to_the_untouched_film's_nearest_atom_Å": 1.66, "film's_largest_move_Å": "O 1.19", "film's_strain_energy_eV": 1.51, "film's_bonds_changed": "none", "film's_atoms_within_4_Å_of_that_centre": "B -2.57 -0.23 0.12; O 2.65 0.22 0.03; O -2.32 -1.10 1.16; O -2.55 -0.65 -1.19; O -0.80 2.88 0.24; O 1.74 -2.36 0.73; Si 2.50 1.42 -1.03; O -2.86 1.08 0.45; Si 2.82 -1.18 0.82; O 1.92 0.84 -2.42; O 1.63 2.71 -0.64; Si -1.86 -1.08 -2.58; O -1.04 0.08 -3.34; Si -2.40 2.57 0.07; O -0.89 -2.39 -2.44; Si 0.27 3.58 -0.79; Si -2.29 -0.88 2.77; O -1.87 0.60 3.22; O 2.88 -0.69 2.39"}}, "barrier_to_diffusion_eV": {"r²SCAN+rVV10": 2.59, "rev-vdW-DF2": 2.6, "PBE0-D3(BJ)": 2.69, "r²SCAN": 2.65}, "the_step_across_that_top_in_r²SCAN+rVV10": {"gas's_move_Å": 4.5, "film's_largest_move_Å": 1.5, "smallest_ring_found_that_the_gas_passes_through": "Si₇BO₈", "top_above_the_minima_on_its_two_sides,_at_the_relaxations'_settings_eV": [0.3, 1.89]}}, "cell 3": {"search": "The potential tried 71 windows and relaxed 18 hops among 23 sites, in 13,224 force calls. The path repeats after 16.3 Å. DFT was run at 2 of its 10 tops, and at 3 of rival paths.", "highest_top": {"energy_above_the_free_gas_eV": {"r²SCAN+rVV10": 2.2, "rev-vdW-DF2": 2.3, "PBE0-D3(BJ)": 2.21, "r²SCAN": 2.51}, "r²SCAN+rVV10": {"it_is": "a converged saddle", "zero-point_energy_above_the_free_gas's_eV": 0.02, "gas's_wavenumbers_per_cm": [150, 210], "nearest_contacts_Å": "Kr···O 2.63, Kr···B 2.75, Kr···O 2.77, Kr···O 2.83, Kr···O 2.84, Kr···O 2.87", "gas's_Bader_charge": 0.02, "from_its_centre_to_the_untouched_film's_nearest_atom_Å": 2.01, "film's_largest_move_Å": "O 2.23", "film's_strain_energy_eV": 0.99, "film's_bonds_changed": {"broken": {"B–O": 1}, "made": {"B–O": 1}}, "film's_atoms_within_4_Å_of_that_centre": "O 0.50 -2.34 1.08; B -2.14 1.59 0.66; O 1.70 -1.79 -1.27; O -1.61 2.30 -0.39; O 0.81 2.19 -1.62; O -0.92 -0.64 2.64; Si -0.79 2.12 -1.79; O -1.60 1.53 1.90; O -1.25 0.78 -2.56; B -1.09 0.70 2.87; O 2.93 0.62 -1.06; Si 1.60 -2.79 0.01; Si -0.20 -2.10 2.50; Si 2.34 2.13 -1.11; Si 2.70 -0.71 -1.93; O -3.33 0.89 0.49; B -1.38 -0.39 -3.24; O 2.44 2.66 0.40; O -1.90 -3.16 -0.85; O 2.09 -0.16 -3.32"}}, "barrier_to_diffusion_eV": {"r²SCAN+rVV10": 2.42, "rev-vdW-DF2": 2.47, "PBE0-D3(BJ)": 2.4, "r²SCAN": 2.46}, "the_step_across_that_top_in_r²SCAN+rVV10": {"gas's_move_Å": 4.2, "film's_largest_move_Å": 0.6, "smallest_ring_found_that_the_gas_passes_through": "Si₅B₂O₇", "top_above_the_minima_on_its_two_sides,_at_the_relaxations'_settings_eV": [1.8, 1.17]}}, "cell 4": {"search": "The potential tried 71 windows and relaxed 9 hops among 20 sites, in 7,895 force calls. The path repeats after 16.2 Å. DFT was run at 2 of its 5 tops, and at 0 of rival paths.", "highest_top": {"energy_above_the_free_gas_eV": {"r²SCAN+rVV10": 1.1, "rev-vdW-DF2": 1.19, "PBE0-D3(BJ)": 1.19, "r²SCAN": 1.41}, "r²SCAN+rVV10": {"it_is": "a converged saddle", "zero-point_energy_above_the_free_gas's_eV": 0.02, "gas's_wavenumbers_per_cm": [130, 170], "nearest_contacts_Å": "Kr···O 2.79, Kr···O 2.86, Kr···O 2.88, Kr···O 2.90, Kr···O 2.94, Kr···O 3.00", "gas's_Bader_charge": 0.02, "from_its_centre_to_the_untouched_film's_nearest_atom_Å": 0.89, "film's_largest_move_Å": "O 2.36", "film's_strain_energy_eV": 0.45, "film's_bonds_changed": {"broken": {"Si–O": 1}, "made": {"Si–O": 1}}, "film's_atoms_within_4_Å_of_that_centre": "O 1.23 1.18 2.21; O 0.81 -1.51 -2.30; O -1.29 0.33 -2.55; O -1.31 1.90 1.76; O -0.05 -2.90 -0.46; O -2.67 1.28 -0.47; O 1.94 -1.43 1.92; O 2.27 -2.14 -0.47; Si 0.14 2.36 2.27; Si 2.44 0.14 2.21; P 1.16 -2.75 -1.43; Si -0.48 -0.92 -3.15; Si -2.75 1.65 1.11; Si -2.73 0.92 -2.04; O 3.43 0.48 0.99; P 2.70 -2.49 1.03; O -3.40 0.42 1.91; O -2.56 -2.98 0.19; O 0.63 3.63 1.38"}}, "barrier_to_diffusion_eV": {"r²SCAN+rVV10": 1.33, "rev-vdW-DF2": 1.35, "PBE0-D3(BJ)": 1.38, "r²SCAN": 1.39}, "the_step_across_that_top_in_r²SCAN+rVV10": {"gas's_move_Å": 6.3, "film's_largest_move_Å": 0.4, "smallest_ring_found_that_the_gas_passes_through": "Si₅P₂O₇", "top_above_the_minima_on_its_two_sides,_at_the_relaxations'_settings_eV": [1.07, 1.3]}}, "cell 5": {"search": "The potential tried 71 windows and relaxed 11 hops among 12 sites, in 8,317 force calls. The path repeats after 16.9 Å. DFT was run at 2 of its 6 tops, and at 0 of rival paths.", "highest_top": {"energy_above_the_free_gas_eV": {"r²SCAN+rVV10": 1.03, "rev-vdW-DF2": 1.1, "PBE0-D3(BJ)": 1.09, "r²SCAN": 1.33}, "r²SCAN+rVV10": {"it_is": "a converged saddle", "zero-point_energy_above_the_free_gas's_eV": 0.02, "gas's_wavenumbers_per_cm": [80, 170], "nearest_contacts_Å": "Kr···O 2.76, Kr···O 2.90, Kr···O 2.93, Kr···O 2.98, Kr···O 3.01, Kr···P 3.10", "gas's_Bader_charge": 0.02, "from_its_centre_to_the_untouched_film's_nearest_atom_Å": 2.3, "film's_largest_move_Å": "O 0.69", "film's_strain_energy_eV": 0.64, "film's_bonds_changed": "none", "film's_atoms_within_4_Å_of_that_centre": "O 1.17 -1.05 2.27; O 0.60 1.21 -2.57; O -1.86 -0.46 -2.21; O 0.43 2.88 -0.62; O -1.45 -1.98 1.74; P -0.10 2.45 -1.90; Si 0.10 -2.26 2.17; O -1.66 2.08 -1.89; O 0.70 -3.21 1.01; P -2.59 0.80 -2.19; Si 2.79 -1.11 2.26; O 3.48 -1.45 0.84; O 1.63 2.29 2.67; Si 0.38 0.31 -3.93; O -3.71 0.92 -1.14"}}, "barrier_to_diffusion_eV": {"r²SCAN+rVV10": 1.28, "rev-vdW-DF2": 1.28, "PBE0-D3(BJ)": 1.29, "r²SCAN": 1.31}, "the_step_across_that_top_in_r²SCAN+rVV10": {"gas's_move_Å": 3.9, "film's_largest_move_Å": 0.7, "smallest_ring_found_that_the_gas_passes_through": "Si₇BP₃O₁₁", "top_above_the_minima_on_its_two_sides,_at_the_relaxations'_settings_eV": [0.49, 0.95]}}}, "notes_on_the_results": {"doubts": ["At cell 3's highest top, the film has settled 0.64 eV below its first form, even with the gas taken out, so that energy counts from the settled film.", "At cell 4's highest top, the film has settled 0.28 eV below its first form, even with the gas taken out, so that energy counts from the settled film."]}, "run_times": ["r²SCAN+rVV10 relaxation and vibrations of the free gas, in VASP (1 atoms): 47 s on 16 vCPUs (AMD EPYC).", "single points in r²SCAN+rVV10, then rev-vdW-DF2, then r²SCAN, then PBE0-D3(BJ), in VASP, 18 runs (1 to 114 atoms): 177 to 2,023 s each on 16 vCPUs (AMD EPYC, Intel Xeon).", "r²SCAN+rVV10 relaxation of the film alone, in VASP, 12 runs (113 atoms): 282 to 1,216 s each on 16 vCPUs (AMD EPYC, Intel Xeon).", "the search for sites and paths with the learned potential PET-MAD-S 1.6, 5 runs (114 atoms): 1,300 to 2,674 s each on 16 vCPUs (AMD EPYC, Intel Xeon).", "r²SCAN+rVV10 relaxation of the gas at a site, in VASP, 15 runs (114 atoms): 169 to 513 s each on 16 vCPUs (AMD EPYC, Intel Xeon).", "r²SCAN+rVV10 search for the saddle at a top, in VASP, 24 runs (114 atoms): 293 to 2,302 s each on 16 vCPUs (AMD EPYC, Intel Xeon).", "r²SCAN+rVV10 second search for a saddle, with the electrons converged to 1e-7 eV, in VASP (114 atoms): 1,167 s on 16 vCPUs (AMD EPYC).", "r²SCAN+rVV10 relaxations from both sides of the highest top, in VASP, 5 runs (114 atoms): 1,103 to 1,906 s each on 16 vCPUs (AMD EPYC, Intel Xeon).", "single points in r²SCAN+rVV10, in VASP, 10 runs (113 atoms): 269 to 529 s each on 16 vCPUs (AMD EPYC, Intel Xeon).", "r²SCAN+rVV10 vibrations of the gas in the held film, in VASP, 10 runs (114 atoms): 452 to 836 s each on 16 vCPUs (AMD EPYC, Intel Xeon)."]}